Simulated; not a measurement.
{"formula": "VCo8", "space_group": "I4/mmm", "property": "relaxed structure and formation energy", "method": {"name": "r²SCAN", "program": "dft", "known_error": "On magnetic metals in our tests, it missed measured formation enthalpies by 0.08 eV per atom and volumes by 2% on average."}, "notes": ["A learned potential took the relaxation's first steps, and DFT finished it. No distortion of lower symmetry was looked for, except any that an order of spins or orbitals brings, so the crystal may be unstable against one.", "The hull is built from a list of measured and predicted phases of these elements, in the same method. Most of those were relaxed by a learned potential and then loosely by DFT, which in a few left the potential's cell as it was.", "In our tests the cohesive energies of 22 transition metals missed by 0.4 eV per atom on average, and a compound carries its elements' errors in proportion.", "The states at the Fermi level are averaged over about 0.1 eV.", "A label such as Co1 counts that element's sites, in the structure's order.", "The formation energy is relative to bcc V and ferromagnetic fcc Co (lower in r²SCAN than its usual form).", "Our list of phases has no other structure of this formula, so none was compared.", "r²SCAN puts the magnetic metals Cr, Fe and Co too low in energy beside many of their compounds, so one that has been made can seem unstable, most of all where that element is among its competing phases. In our tests, the formation energies of CoSb, Co₂P, Zr₂Co, HfCo₂, FeGe, FeSi and Cr₃Si lay about 0.1 to 0.2 eV per atom above measured ones, but those of Pt's alloys with Cr or Fe (CrPt₃, FePt, FePt₃ and Fe₃Pt) lay about as far below.", "r²SCAN can give a metal moments that are too large, or that the real one lacks, and can choose the wrong order."], "structure": {"cell": {"a": 7.494, "c": 3.536}, "sites": [["V", "2a", 0, 0, 0], ["Co", "8h", 0.3314, 0.3314, 0], ["Co", "8i", 0.3357, 0, 0]], "relaxed_in": "r²SCAN", "before_relaxation": {"source": "a calculated one from the Open Quantum Materials Database", "space_group": "I4/mmm", "cell": {"a": 7.458, "c": 3.5}, "sites": [["V", "2a", 0, 0, 0], ["Co", "8h", 0.3315, 0.3315, 0], ["Co", "8i", 0.335, 0, 0]]}}, "values": {"formation_energy_eV_per_atom": 0.009, "energy_above_hull_meV_per_atom": 44, "cohesive_energy_eV_per_atom": 4.71, "band_gap_eV": 0.0, "states_at_fermi_level_per_eV_per_atom": 0.64, "unenhanced_sommerfeld_coefficient_mJ_per_K2_per_mol_of_atoms": 1.51, "density_g_per_cm3": 8.74, "volume_Å3_per_atom": 11.03, "magnetic_order": "ferrimagnetic", "kind_of_order_is_decided_in_this_method": true, "net_moment_μB_per_formula_unit": 11.69, "dimensions_of_bonding": 3, "is_polar": false, "nearest_neighbours_Å": {"Co–Co": 2.46, "V–Co": 2.51}, "neighbours": {"V": "12 Co (8 at 2.51 and 4 at 2.52 Å) [cuboctahedron]", "Co1": "10 Co at 2.47 to 2.53 Å and 2 V at 2.51 Å [cuboctahedron]", "Co2": "11 Co (1 at 2.46, 6 at 2.48 and 4 at 2.51 Å) and 1 V at 2.52 Å [cuboctahedron]"}, "shortest_distances_of_other_pairs_Å": {"V–V": 3.54}, "lowest_mixture_of_other_formulas": [{"formula": "Co", "share_of_atoms": 0.778}, {"formula": "VCo", "space_group": "Pm-3m", "share_of_atoms": 0.222, "formation_energy_eV_per_atom": -0.155, "structure_is_from": "the Materials Project"}], "energy_above_that_mixture_meV_per_atom": 44}, "notes_on_the_results": {"notes": ["The relaxed crystal is itself among the listed phases, one from OQMD."]}, "run_times": {"relaxation_and_ground_state": ["The learned potential PET-OMat, first guess at the structure, which DFT may not use (9 atoms): 7 s on 4 vCPUs (Intel Xeon).", "r²SCAN single point, 8 runs (9 atoms): from 10 s (648 k-points, light settings) to 86 s (1,029 k-points, spin-polarised) on 4 vCPUs (AMD EPYC), summing to 6.2 min.", "r²SCAN single point, 52 runs (spin-polarised): from 17 s (18 atoms, 324 k-points, light settings) to 5.5 min (9 atoms, 648 k-points, light settings) on 16 vCPUs, summing to 82 min.", "r²SCAN relaxation, 3 runs (spin-polarised): from 20 s (18 atoms, 180 k-points, 2 steps) to 2.6 min (18 atoms, 192 k-points, 10 steps) on 16 vCPUs (AMD EPYC), summing to 3.6 min.", "r²SCAN single point with band energies (9 atoms, 1,029 k-points, bands at 229 k-points, spin-polarised): 35 s on 16 vCPUs (AMD EPYC).", "Together these used 24 vCPU-hours."]}}